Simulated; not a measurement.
{"formula": "ZnMo2O4", "space_group": "Fd-3m", "property": "orbital make-up of the electronic states", "method": {"name": "r²SCAN+U (U = 2.7 eV on Mo), with Löwdin's projections of the states", "program": "our DFT code", "known_error": "In our tests on eleven compounds of Cr to Ni, VASP's U, which acts on other orbitals than our DFT code's, gave the d states 1 to 9 points more of the valence edge, in one made the lowest empty state another band's, and moved the d states' centre up by up to 0.4 eV and the anion's p down by up to 0.6 in the five where those were compared, while another choice of orbitals often changes a share by 10 to 60% of itself."}, "notes": ["Our DFT code projects the states on free atoms' orbitals, made orthogonal by Löwdin's method, and our own script averages over energy, so counts and shares are approximate.", "A shell's centre is the mean energy of the middle 80% of its filled states, over all its element's atoms, and its marks are the means around their 10% and 90% points. Its count includes its share of the bonds, so a formally empty shell has one too.", "What a shell has below the lowest energy that is counted, as in the 2s bands of N, O and F, is left out, so its count can be short.", "In our tests against measurement (in arXiv:1505.05245 and arXiv:2007.11150), r²SCAN put the d states of Zn and Cd 1.6 to 3.2 eV too high.", "Energies are from the valence-band top, and states are counted down to −12 eV, or −17 for Zn 3d. A shell may have gaps between its marks, so its centre is a mean and needn't be a level. Weight in a distant band can pull a mark far out, and the centre too.", "The U lowers the filled states of the shell that it acts on and raises the empty ones, so these figures depend on its size.", "The shares of the highest filled and the lowest empty state are means over any states that are degenerate with them. Those within 0.3 eV can differ, since a flatter band nearby can outweigh that state.", "The remaining notes are on the crystal's structure and ground state.", "The gap in r²SCAN+U may be too narrow, but a U on Mo or W can also open a gap in a crystal that is really a metal.", "r²SCAN+U can choose the wrong magnetic order, or give one to a crystal that really has none."], "caution": "Some of these results are doubtful; see the notes after them.", "structure": {"origin_choice": 2, "cell": {"a": 8.763}, "sites": [["Zn", "8a", 0.125, 0.125, 0.125], ["Mo", "16d", 0.5, 0.5, 0.5], ["O", "32e", 0.2558, 0.2558, 0.2558]], "relaxed_in": "r²SCAN+U (U = 2.7 eV on Mo)", "starting_structure": "a calculated one from the Alexandria database"}, "values": {"filled_shells": {"Zn 3d": {"electrons_per_atom": 9.9, "centre_eV": -5.8, "lower_mark_eV": -6.7, "upper_mark_eV": -3.7}, "Mo 4d": {"electrons_per_atom": 4.1, "centre_eV": -3.04, "lower_mark_eV": -6.6, "upper_mark_eV": -0.4}, "O 2p": {"electrons_per_atom": 5.1, "centre_eV": -4.37, "lower_mark_eV": -6.6, "upper_mark_eV": -1.9}}, "shares_within_0.3_eV_of_the_valence_band_top_percent": {"Mo 4d": 62, "O 2p": 34, "Zn 3d": 1, "the rest": 3}, "shares_within_0.3_eV_of_the_conduction_band_bottom_percent": {"Mo 4d": 22, "O 2p": 6, "the rest": 73}, "shares_of_the_highest_filled_state_percent": {"Mo 4d": 57, "O 2p": 40, "Zn 3d": 1, "the rest": 2}, "shares_of_the_lowest_empty_state_percent": {"Mo 4d": 16, "O 2p": 3, "the rest": 81}}, "ground_state": {"method": "r²SCAN+U", "program": "our DFT code", "energy_above_hull_meV_per_atom": 0, "magnetic_order": "antiferromagnetic"}, "notes_on_the_results": {"notes": ["The rest of the states lies in shells that aren't named, such as most elements' outer s, or in no orbital, as between the atoms. At the conduction-band bottom it is so large that the named shells are a poor description. Most metals' empty p shells aren't projected on, so their neighbours' counts and shares take in part of that weight.", "The remaining notes are on the crystal's structure and ground state.", "In its magnetic order, a distortion strains the crystal by up to 0.9% and shifts atoms by up to 0.04 Å, which is averaged out in the structure that is given.", "A U works against bonds between atoms of Mo or W, and favours moments in their place. In this crystal, atoms of Mo or W have moments, and their polyhedra share edges or faces. Not all such neighbours really bond. But if these do, their moments, their couplings and the gap may be false, and a form with shorter bonds may be more stable. An oxide may also seem much more stable than it is: of 36 with such moments, the U lowered the energy above the hull in 28, and by over 100 meV per atom in 11."]}, "run_times": {"this_property": ["Our DFT code, r²SCAN+U single point with density of states (28 atoms, 48 k-points, 567-point k-mesh for the density of states, spin-polarised): 93 s on 16 vCPUs (AMD EPYC)."]}}